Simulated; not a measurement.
{"what": "Modifying a surface, as before an etch: added HCl, on bare tetragonal SrTiO₃(001), SrO-ended", "coverage": "18 HCl molecules in the cell, which is 14.9 per nm², or 9/2 for each (1×1) cell of the unreconstructed face (a tetragonal cell, with twice the cubic one's area)", "series": "The coverage changes, through 1, 3, 6, 9, 12 and 18 in the cell.", "method": "Plane-wave PAW DFT in our DFT code, with a smooth cutoff centred on 570 eV, a Γ-centred 2×2 mesh, a dipole correction, and Gaussian smearing of 0.02 eV, extrapolated to zero. Slabs and gases were relaxed in r²SCAN+rVV10. RPBE, rev-vdW-DF2 and HSE06 are single points on the r²SCAN+rVV10 structures and lattice, and of those only rev-vdW-DF2 has dispersion. The cell keeps the untreated lattice, so a modified layer can be strained. Energies have no zero-point, thermal or spin–orbit terms, and none is a barrier. Each slab's energy had a search for lower electronic states, spin-polarised ones included (a lighter one in HSE06). Each gas is the lowest of a few shapes, in each functional's own lowest spin, which needn't be the measured ground state.", "starting_surface": "Sr₂₄Ti₁₆O₅₆, over 121.1 Å². The slab was cut from the bulk crystal, with 5 planes, of which the lowest 2 are held. Its back is bare and relaxed. This slab is the plain cut of the crystal's low-temperature form, and leaves out any reconstruction of the real face.", "search": "Basin hopping with short anneals, on the learned potentials PET-MAD-XS and PET-MAD-S (1.6), which have no spin, tried 11,615 structures, with the added atoms on the surface, in its bonds and beneath it. From the lowest, 400 more were tried on another learned potential. In at least one round the lowest there didn't count, as part of its layer had come off or stood too high. The lowest structures with other added elements were also tried here, first on a learned potential. The surface's own atoms could move, but none was added or lost. A structure didn't count if a molecule had come off (but for a hydride that hydrogen bonds hold), if two like added atoms had bonded, if one lay among the held atoms, or if it stood over 6 Å above the starting top. As that limit had refused lower structures here, a last search of 3,651 more, and then on the other potential, allowed 9 Å. DFT calculated 25 of them and relaxed 13, with PET-MAD-S choosing the optimiser's steps. The lowest in this cell needn't be the real surface's form, nor one that it can reach.", "known_errors": "This surface's values haven't been checked against measurements. On elemental metals, r²SCAN+rVV10 overbound 14 measured adatoms by a mean 12% of their bonds (0.41 eV), and RPBE erred by 5%. Against nine measured enthalpies of reactions among main-group gases, the bare electronic energies were off by a mean 2% (0.16 eV) in r²SCAN+rVV10, 8% in RPBE, 5% in rev-vdW-DF2 and 2% in HSE06. Against four of tungsten's fluorides, which also lack spin–orbit coupling, r²SCAN+rVV10 overbound by a mean 7% (0.9 eV). Removal energies haven't been checked against measurements, and aren't etch rates. They can jump by several eV between coverages, with how well the hole heals. Of about 1,600 whose remaining atoms another calculation also reached, a fifth were over 10% lower with the rest in its lowest known form. RPBE's removal energies can be far below the others'. In one test each on Si, TiN and HfO₂, relaxing the slabs in RPBE at its own volume raised them by 1, 5 and 19% (up to 0.65 eV), which closed under a fifth of that difference. A second search, twice as hard and from another seed, ended over 0.05 eV a cell above or below the first in 3 of 78 plain overlayers, and in 33 of 76 rebuilt layers. Those 33 differed by a median 3% of the mean reaction energy (0.04 eV), and four by over 10%. On the same structures and one k-point, VASP differed from our DFT code by a mean 0.7% in both 173 reaction energies (0.01 eV) and 100 removal energies (0.03 eV). Lower structures can still have been missed. A rebuilt layer's shift of levels depends on the structure that its search ended in, which all the methods share. In 76 such layers a second search moved it by a mean 22% (0.24 eV) in r²SCAN+rVV10, and by up to 2 eV, with a change of sign. It moved 78 plain overlayers' shifts by a mean 4%, and seven of those by 0.05 to 0.5 eV.", "lowest_structure_in_r²SCAN+rVV10": "Back bonds broken in the cell: 46. Added atoms that lie beneath a neighbour, other than H on N, O or a halogen: 7. Atoms other than H, N, O, S and halogens that lie over 1.2 Å from the starting places that they best match: 6 Sr (up to 6.3 Å; 6 lifted by over 1.5 Å, and at most 5.6). Still whole: 0 of the 18 HCl. New bonds among the surface's own atoms: 3 Sr–O. Formed, and still on the surface: 8 H₂O (7 bonded to an atom of the surface).", "reaction_energies_eV (negative is downhill)": [{"reaction": "HCl(g) → HCl(surface, split or whole)", "mean_from_the_starting_surface": {"r²SCAN+rVV10": -1.53, "RPBE": -1.19, "rev-vdW-DF2": -1.4, "HSE06": -1.41}, "methods_on_its_sign": "they agree", "mean_from_12_to_18_in_the_cell": {"r²SCAN+rVV10": -1.06, "RPBE": -0.72, "rev-vdW-DF2": -0.99, "HSE06": -0.94}}], "taking_off_an_atom": {"about": "The energy to take one atom of the surface into the gas, alone or with ligands from within 5 Å. PET-MAD-S ranked up to 12 unlike atoms that have enough within that reach, mostly with only their own and the nearest others, and DFT relaxed what the easiest of those left behind. That had no further search, so each value is an upper bound on its reaction's energy in this cell. A lone atom was taken from a modified site. Bonds and moves are net changes, since a like atom can drop into the hole. Only these products were tried.", "from_this_surface": [{"leaves_as": "SrCl₂(g)", "its_unpaired_electrons_in_r²SCAN+rVV10": 0, "energy_eV": {"r²SCAN+rVV10": 4.18, "RPBE": 2.53, "rev-vdW-DF2": 3.9, "HSE06": 3.37}, "methods_on_the_sign": "they agree", "bonds_cut": {"Sr–O": 2, "Sr–Cl": 5}, "net_bonds_gained_by_the_rest": {"Sr–Cl": 6}, "its_ligands": "It had 2 of its 2 ligands already.", "atoms_tried": 6, "largest_move_of_the_rest_Å": 3.08}, {"leaves_as": "TiCl₄(g)", "its_unpaired_electrons_in_r²SCAN+rVV10": 0, "energy_eV": {"r²SCAN+rVV10": 7.45, "RPBE": 3.58, "rev-vdW-DF2": 6.56, "HSE06": 5.85}, "methods_on_the_sign": "they agree", "bonds_cut": {"Ti–O": 5, "Ti–Cl": 2, "Sr–Cl": 5}, "net_bonds_gained_by_the_rest": {"Sr–O": -1, "Sr–Cl": 2, "Ti–Cl": -1}, "its_ligands": "It had 1 of its 4 ligands, and took 3 from other atoms.", "atoms_tried": 3, "largest_move_of_the_rest_Å": 2.66, "with_the_rest_in_its_lowest_known_form": {"about": "Another calculation reached a lower structure of the remaining atoms, by taking TiCl₄ off the surface with added HCl (18 in the cell), in another structure of that surface. Getting there from this one may take several hops, which weren't calculated.", "energy_eV": {"r²SCAN+rVV10": 7.0, "RPBE": 4.07, "rev-vdW-DF2": 6.34, "HSE06": 5.73}}}, {"leaves_as": "H₂O(g)", "its_unpaired_electrons_in_r²SCAN+rVV10": 0, "energy_eV": {"r²SCAN+rVV10": 0.94, "RPBE": 0.49, "rev-vdW-DF2": 0.85, "HSE06": 0.71}, "methods_on_the_sign": "they agree", "bonds_cut": {"Sr–O": 1}, "its_ligands": "It had 2 of its 2 ligands already.", "atoms_tried": 3, "largest_move_of_the_rest_Å": 0.57}]}, "the_modified_layer": {"about": "All in r²SCAN+rVV10, as means over each group. For the surface's own atoms, two numbers are the values before and after the modification. Bonds are judged by distance. A back bond joins two of the starting surface's atoms, other than H and terminal groups, and counts as broken once it's 25% longer or another atom has gone into it. ICOHP (more negative for a stronger covalent bond, and not a bond energy) and the bond order ICOBI come from our DFT code's own, still provisional projection, and compare only between bonds of the same elements. Bader's charges are left out where their basins are in doubt. Löwdin's depend on the projection, and show only trends. An H on an anion can lie near enough to Sr to count as bonded to it, here and in the removals, which is only a contact.", "added_atoms": [{"atoms": "4 Cl, bonded to 3 Sr", "height_over_those_Å": 0.88, "Bader_charge_e": -0.82, "Löwdin_charge_e": -0.75, "Cl–Sr": {"length_Å": 2.939, "range_Å": [2.86, 3.1], "ICOHP_eV": -0.94, "ICOBI": 0.13}}, {"atoms": "3 Cl, bonded to 2 Sr, with at least one of those over 0.6 Å above it", "height_over_those_Å": -1.85, "Bader_charge_e": -0.79, "Löwdin_charge_e": -0.66, "Cl–Sr": {"length_Å": 2.968, "range_Å": [2.89, 3.02], "ICOHP_eV": -0.9, "ICOBI": 0.13}}, {"atoms": "3 Cl, bonded to 3 Sr, with at least one of those over 0.6 Å above it", "height_over_those_Å": -0.34, "Bader_charge_e": -0.82, "Löwdin_charge_e": -0.75, "Cl–Sr": {"length_Å": 2.964, "range_Å": [2.86, 3.21], "ICOHP_eV": -0.92, "ICOBI": 0.13}}, {"atoms": "3 Cl, bonded to 2 Sr", "height_over_those_Å": 1.35, "Bader_charge_e": -0.82, "Löwdin_charge_e": -0.74, "Cl–Sr": {"length_Å": 2.905, "range_Å": [2.8, 2.96], "ICOHP_eV": -1.03, "ICOBI": 0.15}}, {"atoms": "2 Cl, bonded to 2 Sr and 1 Ti", "height_over_those_Å": 1.22, "Bader_charge_e": -0.76, "Löwdin_charge_e": -0.58, "Cl–Sr": {"length_Å": 2.823, "ICOHP_eV": -1.0, "ICOBI": 0.12}, "Cl–Ti": {"length_Å": 2.606, "range_Å": [2.57, 2.64], "ICOHP_eV": -2.02, "ICOBI": 0.33}}, {"atoms": "2 Cl, bonded to 1 Sr and 1 Ti", "height_over_those_Å": 1.45, "Bader_charge_e": -0.72, "Löwdin_charge_e": -0.51, "Cl–Ti": {"length_Å": 2.463, "range_Å": [2.42, 2.5], "ICOHP_eV": -2.84, "ICOBI": 0.46}, "Cl–Sr": {"length_Å": 2.953, "ICOHP_eV": -0.87, "ICOBI": 0.12}}, {"atoms": "1 Cl, bonded to 1 Sr, with at least one of those over 0.6 Å above it", "height_over_those_Å": -2.82, "Bader_charge_e": -0.72, "Löwdin_charge_e": -0.52, "Cl–Sr": {"length_Å": 2.918, "ICOHP_eV": -0.91, "ICOBI": 0.12}}, {"atoms": "18 H, bonded to 1 O", "height_over_those_Å": 0.23, "Bader_charge_e": 0.62, "Löwdin_charge_e": 0.39, "H–O": {"length_Å": 0.983, "ICOHP_eV": -8.95, "ICOBI": 0.72}}], "lowest_and_highest_added_atom_over_the_starting_top_Å": [-1.18, 7.51], "mean_distance_to_the_nearest_like_added_atom_Å": {"H": 1.74, "Cl": 3.54}, "the_surface's_atoms": [{"atoms": "2 O, bonded to 1 H of the added atoms", "rise_Å": 0.21, "Bader_charge_e": [-1.34, -1.32], "change_of_Löwdin_charge_e": 0.08, "back_bonds_an_atom": {"before": 5.0, "kept": 4.0, "broken": 1.0}, "kept_back_bonds": {"to": "Sr, Ti", "length_Å": [2.321, 2.449], "ICOHP_eV": [-2.53, -1.55], "ICOBI": [0.345, 0.193]}}, {"atoms": "4 O, bonded to 2 H of the added atoms", "rise_Å": 0.08, "Bader_charge_e": [-1.39, -1.27], "change_of_Löwdin_charge_e": 0.41, "back_bonds_an_atom": {"before": 3.8, "kept": 1.2, "broken": 2.5, "new": {"Sr": 0.2}}, "kept_back_bonds": {"to": "Sr, Ti", "length_Å": [2.086, 2.206], "ICOHP_eV": [-4.45, -2.5], "ICOBI": [0.729, 0.308]}}, {"atoms": "4 lifted O, bonded to 2 H of the added atoms", "rise_Å": 4.23, "Bader_charge_e": [-1.39, -1.25], "change_of_Löwdin_charge_e": 0.34, "back_bonds_an_atom": {"before": 3.5, "kept": 0.5, "broken": 3.0, "new": {"Sr": 0.8}}, "kept_back_bonds": {"to": "Sr", "length_Å": [2.755, 2.574], "ICOHP_eV": [-0.74, -0.9], "ICOBI": [0.114, 0.104]}}, {"atoms": "2 Sr, bonded to 4 Cl of the added atoms", "rise_Å": 0.23, "Bader_charge_e": [1.61, 1.62], "change_of_Löwdin_charge_e": -0.06, "back_bonds_an_atom": {"before": 6.5, "kept": 4.5, "broken": 2.0, "new": {"O": 0.5}}, "kept_back_bonds": {"to": "O", "length_Å": [2.638, 2.732], "ICOHP_eV": [-0.58, -0.52], "ICOBI": [0.078, 0.059]}}, {"atoms": "1 lifted Sr, bonded to 4 Cl of the added atoms", "rise_Å": 5.25, "Bader_charge_e": [1.61, 1.66], "change_of_Löwdin_charge_e": -0.04, "back_bonds_an_atom": {"before": 6.0, "kept": 1.0, "broken": 5.0, "new": {"O": 1.0}}, "kept_back_bonds": {"to": "O", "length_Å": [2.755, 2.597], "ICOHP_eV": [-0.74, -0.81], "ICOBI": [0.114, 0.096]}}, {"atoms": "2 lifted Sr, bonded to 5 Cl of the added atoms", "rise_Å": 5.29, "Bader_charge_e": [1.61, 1.67], "change_of_Löwdin_charge_e": -0.05, "back_bonds_an_atom": {"before": 6.5, "kept": 0.5, "broken": 6.0, "new": {"O": 1.0}}, "kept_back_bonds": {"to": "O", "length_Å": [2.755, 2.551], "ICOHP_eV": [-0.74, -0.99], "ICOBI": [0.114, 0.112]}}, {"atoms": "3 lifted Sr, bonded to 6 Cl of the added atoms", "rise_Å": 4.41, "Bader_charge_e": [1.61, 1.65], "change_of_Löwdin_charge_e": -0.08, "back_bonds_an_atom": {"before": 7.0, "kept": 0.0, "broken": 7.0}}, {"atoms": "4 Ti, bonded to 1 Cl of the added atoms", "rise_Å": -0.08, "Bader_charge_e": [2.32, 2.27], "change_of_Löwdin_charge_e": 0.0, "back_bonds_an_atom": {"before": 6.0, "kept": 5.0, "broken": 1.0}, "kept_back_bonds": {"to": "O", "length_Å": [1.957, 1.954], "ICOHP_eV": [-4.44, -4.73], "ICOBI": [0.62, 0.723]}}], "broken_back_bonds_in_the_cell": 46, "held_by_hydrogen_bonds_alone": {"H₂O": 1}}, "levels_eV": {"about": "The edges are the highest filled and lowest empty levels on the mesh, from the vacuum over the top face. The whole slab's are often states of its untreated back, so the upper half's take only levels with a third or more of their weight above about the starting slab's middle, and can jump by 1 eV or more as a level crosses that share. They are a thin slab's, which may be surface states, and aren't the bulk's ionisation energy or electron affinity.", "edges": {"r²SCAN+rVV10": {"before": {"whole_slab": [-4.13, -1.73], "upper_half": [-4.13, -1.73]}, "after": {"whole_slab": [-7.53, -5.74], "upper_half": [-7.53, -5.06]}}, "HSE06": {"before": {"whole_slab": [-4.77, -1.25], "upper_half": [-4.77, -1.25]}, "after": {"whole_slab": [-8.11, -5.3], "upper_half": [-8.11, -4.6]}}}, "rise_of_the_vacuum_level_over_the_held_atoms'_potential": {"r²SCAN+rVV10": 4.05, "RPBE": 3.98, "rev-vdW-DF2": 3.85, "HSE06": 4.1}}, "other_structures": {"others_that_r²SCAN+rVV10_relaxed_to_within_0.01_to_0.2_eV_a_cell": 2, "some_with_other_sites_or_bonds (which needn't be the next lowest)": [{"r²SCAN+rVV10_energy_above_this_one_eV_a_cell": 0.17, "added_atoms": "18 H bonded to 1 O; 4 Cl bonded to 2 Sr; 3 Cl bonded to 2 Sr, with at least one of those over 0.6 Å above it; 3 Cl bonded to 3 Sr; 2 Cl bonded to 1 Sr and 1 Ti; 2 Cl bonded to 2 Sr and 1 Ti; 2 Cl bonded to 3 Sr, with at least one of those over 0.6 Å above it; 1 Cl bonded to 1 Sr, with at least one of those over 0.6 Å above it; 1 Cl bonded to 4 Sr, with at least one of those over 0.6 Å above it. Broken bonds of the surface's own: 44. New ones: 1."}, {"r²SCAN+rVV10_energy_above_this_one_eV_a_cell": 0.33, "added_atoms": "18 H bonded to 1 O; 4 Cl bonded to 3 Sr; 4 Cl bonded to 3 Sr, with at least one of those over 0.6 Å above it; 3 Cl bonded to 2 Sr; 2 Cl bonded to 2 Sr, with at least one of those over 0.6 Å above it; 2 Cl bonded to 4 Sr, with at least one of those over 0.6 Å above it; 1 Cl bonded to 1 Sr and 1 Ti, with at least one of those over 0.6 Å above it; 1 Cl bonded to 1 Sr, with at least one of those over 0.6 Å above it; 1 Cl bonded to 2 Sr and 1 Ti, with at least one of those over 0.6 Å above it. Broken bonds of the surface's own: 46. New ones: 1."}]}, "structure": {"about": "Relaxed in r²SCAN+rVV10, in Cartesian Å, and without its 40 deepest atoms.", "cell": [[11.005, 0.0, 0.0], [0.0, 11.005, 0.0], [0.0, 0.0, 27.0]], "added": ["H 5.68 9.69 17.35", "H 5.09 8.34 16.89", "Cl 5.89 6.07 16.67", "Cl 6.16 1.12 16.01", "Cl 2.87 2.67 15.58", "Cl 8.72 8.04 15.32", "Cl 10.75 5.10 15.24", "Cl 0.05 10.94 15.20", "Cl 2.62 7.98 15.08", "H 5.83 2.93 14.82", "Cl 8.66 2.52 13.80", "H 5.78 7.48 13.53", "Cl 5.76 9.59 13.47", "H 5.90 3.32 13.32", "Cl 2.41 0.46 12.71", "Cl 2.00 5.33 12.65", "H 5.76 6.37 12.46", "Cl 9.10 6.17 12.08", "Cl 9.67 9.73 12.08", "H 5.89 1.77 11.55", "H 5.29 3.13 11.19", "Cl 10.83 2.74 11.08", "H 10.70 10.50 10.58", "H 10.45 5.91 10.52", "H 7.35 2.88 10.51", "H 8.52 8.89 10.50", "Cl 2.46 8.34 10.46", "H 8.14 7.39 10.46", "H 8.95 2.83 10.43", "Cl 3.09 2.87 10.35", "Cl 5.64 5.55 10.34", "Cl 5.71 10.93 10.27", "H 0.00 4.49 10.26", "H 0.00 1.01 10.26", "H 4.86 7.66 8.74", "H 4.87 2.11 8.65"], "others": ["O 4.89 9.29 16.96", "Sr 3.73 10.72 15.20", "Sr 3.85 5.33 14.89", "Sr 7.85 5.31 14.66", "Sr 8.20 10.75 14.49", "O 5.77 3.71 14.22", "Sr 0.55 2.54 13.90", "Sr 0.09 7.67 13.76", "O 5.76 6.49 13.42", "O 6.05 2.72 11.64", "O 0.07 5.43 9.93", "O 0.17 0.08 9.92", "O 8.11 8.20 9.92", "Sr 2.80 0.07 9.90", "O 8.12 2.83 9.89", "Sr 2.72 5.61 9.83", "O 4.29 7.14 8.15", "O 4.33 1.60 8.02", "O 4.02 9.84 7.91", "O 1.58 1.33 7.91", "O 1.34 4.13 7.90", "O 4.02 4.38 7.87", "Ti 8.22 2.62 7.86", "Ti 5.60 10.84 7.85", "Ti 5.59 5.35 7.85", "O 1.56 6.82 7.85", "Ti 8.21 8.13 7.84", "Ti 2.61 2.82 7.83", "Ti 10.85 10.96 7.83", "Ti 2.59 8.32 7.82", "O 9.59 9.70 7.81", "O 9.71 1.46 7.81", "Ti 10.84 5.46 7.81", "O 9.71 6.94 7.80", "O 1.33 9.63 7.79", "O 6.96 6.82 7.75", "O 9.59 4.19 7.74", "O 6.96 1.32 7.73", "O 6.80 4.04 7.72", "O 6.83 9.54 7.69", "Sr 10.94 2.74 6.00", "Sr 10.95 8.24 5.99", "Sr 2.73 0.01 5.98", "Sr 8.24 10.97 5.96", "Sr 5.49 8.20 5.96", "Sr 8.23 5.46 5.96", "O 2.79 2.75 5.96", "Sr 5.51 2.69 5.96", "Sr 2.72 5.50 5.95", "O 2.82 8.24 5.95", "O 5.44 5.58 5.94", "O 5.43 0.03 5.93", "O 0.01 0.04 5.93", "O 0.04 5.52 5.91", "O 8.30 8.24 5.90", "O 8.27 2.74 5.90"]}, "run_times": ["r²SCAN+rVV10 relaxation of the starting surface in our DFT code, with other functionals' single points (96 atoms): 449 s on 16 vCPUs (AMD EPYC).", "r²SCAN+rVV10 relaxations of a gas in our DFT code, with other functionals' single points, 4 runs (2 to 5 atoms): 163 to 800 s each on 8 vCPUs (AMD EPYC).", "relaxations with the treatment undone, on the learned potential PET-MAD-S (1.6): 135 s on 16 vCPUs (AMD EPYC 9755).", "HSE06 single points in our DFT code, from r²SCAN+rVV10's states (96 atoms): 1,074 s on 32 vCPUs (Intel Xeon).", "basin hopping on the learned potentials PET-MAD-XS and PET-MAD-S (1.6), 3 runs (132 atoms): 1,983 to 5,656 s each on 16 vCPUs (AMD EPYC).", "random changes to structures, with no calculation, 4 runs: 6 to 11 s each on 4 vCPUs (AMD EPYC 9755, Intel Xeon).", "relaxations with a learned potential, and not DFT, 5 runs (132 atoms): 4 to 33 s each on one shared H100.", "r²SCAN+rVV10 relaxations of a coverage's candidates in our DFT code, with other functionals' single points, 2 runs (132 atoms): 2,524 to 3,082 s each on 16 vCPUs (AMD EPYC, AMD EPYC 9755).", "r²SCAN+rVV10 relaxations of the surfaces that products leave behind, in our DFT code, with other functionals' single points (127 atoms): 7,054 s on 16 vCPUs (AMD EPYC 9755).", "HSE06 single points in our DFT code, from r²SCAN+rVV10's states (132 atoms): 151 s on one H100."]}